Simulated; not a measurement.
{"formula": "WO3N2H4", "space_group": "P3_221", "property": "relaxed structure and formation energy", "method": {"name": "r²SCAN+U+rVV10 (U = 3 eV on W)", "program": "dft", "known_error": "On molecular and organic crystals with hydrogen in our tests, none with a Hubbard U, it put 14 formation energies 0.1 eV per atom below their measured enthalpies, and made volumes 5% too small, on average. Its competing phases and elements may have used any of our builds. Put on one zero, their energies agreed within 0.13 meV per atom in nine of ten, but about one magnetic run in fifty ended in another state."}, "notes": ["A learned potential took the relaxation's first steps, and DFT finished it. No distortion of lower symmetry was looked for, except any that an order of spins or orbitals brings, so the crystal may be unstable against one.", "The values with spin–orbit coupling rest on a further run, with no atom moved. All the others leave it out.", "The hull is built from a list of measured and predicted phases of these elements, in the same method. Most of those were relaxed by a learned potential and then loosely by DFT, which in a few left the potential's cell as it was.", "The energies of the metals with a U, and of O₂, F₂ and Cl₂, each have a shift that is fitted to measured formation enthalpies.", "The formation energy leaves out zero-point energy, which matters with so much hydrogen, and in our tests those of compounds rich in N–H bonds lay 0.06 to 0.19 eV per atom below their measured enthalpies.", "A label such as O1 counts that element's sites, in the structure's order.", "Our list of phases has no other structure of this formula, so none was compared.", "The formation energy isn't corrected for spin–orbit coupling.", "In our tests on oxides, the gap in r²SCAN with a U missed measured ones by 0.5 eV on average, and was about as often too wide as too narrow.", "With spin–orbit coupling a gap in r²SCAN+U+rVV10 is usually too narrow, so it needn't be nearer the real one than the gap without."], "values": {"formation_energy_eV_per_atom": -1.001, "energy_above_hull_meV_per_atom": 101, "band_gap_eV": 3.78, "gap_is_direct": false, "least_direct_gap_eV": 3.9, "density_g_per_cm3": 5.0, "volume_Å3_per_atom": 8.77, "magnetic_order": "none", "band_gap_with_spin_orbit_eV": 3.61, "least_direct_gap_with_spin_orbit_eV": 3.71, "dimensions_of_bonding": 1, "is_polar": false, "nearest_neighbours_Å": {"N–H": 1.03, "W–O": 1.75}, "neighbours": {"W": "4 O (2 at 1.75 and 2 at 1.90 Å) and 2 N at 2.35 Å [WO₄N₂ octahedron, uneven bonds, angles 77 to 106°; 2 more N at 3.18 Å]", "O1": "2 W at 1.90 Å (143° apart)", "O2": "1 W at 1.75 Å", "N": "2 H at 1.03 Å (105° apart), 1 N at 1.45 Å and 1 W at 2.35 Å (N–N–W 111°)", "H1": "1 N at 1.03 Å, facing 1 O at 1.98 Å (N–H···O 157°)", "H2": "1 N at 1.03 Å, facing 1 O at 1.97 Å (N–H···O 148°)"}, "shortest_distances_of_other_pairs_Å": {"W–W": 3.61}, "lowest_mixture_of_other_formulas": [{"formula": "W(NH3)O3", "space_group": "P1", "share_of_atoms": 0.8, "formation_energy_eV_per_atom": -1.316, "structure_is_from": "our own calculations"}, {"formula": "NH3", "space_group": "P2_13", "share_of_atoms": 0.133, "formation_energy_eV_per_atom": -0.365, "structure_is_from": "the Materials Project"}, {"formula": "N2", "share_of_atoms": 0.067}], "energy_above_that_mixture_meV_per_atom": 101}, "measured": ["Measured at 100 K: a = 5.798 Å and c = 9.234 Å (Giovannelli et al., Acta Crystallographica B, 2019; COD 2108369). The relaxed volume is 2.1% smaller. In the measured cell, the relaxed fractional coordinates put every atom within 0.04 Å of its measured place.", "Measured: volume 8.96 Å³/atom (100 K, diffraction)."], "structure": {"cell": {"a": 5.749, "c": 9.195}, "sites": [["W", "3a", 0.1915, 0, "2/3"], ["O", "3b", 0.7995, 0, "1/6"], ["O", "6c", 0.2378, 0.4936, 0.2527], ["N", "6c", 0.006, 0.2567, 0.7547], ["H", "6c", 0.1242, 0.4512, 0.7199], ["H", "6c", 0.184, 0.3883, 0.9457]], "relaxed_in": "r²SCAN+U+rVV10 (U = 3 eV on W)", "before_relaxation": {"source": "a measured one from the Crystallography Open Database", "space_group": "P3_221", "cell": {"a": 5.798, "c": 9.234}, "sites": [["W", "3a", 0.1921, 0, "2/3"], ["O", "3b", 0.8051, 0, "1/6"], ["O", "6c", 0.2351, 0.492, 0.2537], ["N", "6c", 0.0066, 0.2573, 0.7544], ["H", "6c", 0.1226, 0.4488, 0.7192], ["H", "6c", 0.1814, 0.3862, 0.9457]]}}, "notes_on_the_results": {"notes": ["Through its 4 O and 2 N, W shares corners with 2 W (W–O–W 143°).", "The strongest bonds, judged by their lengths, form chains, and the shortest contact between those is O–H at 1.97 Å. Between atoms other than H it is O–N at 2.89 Å.", "The formation energy is relative to W's fitted energy, O₂'s fitted energy, N₂ molecules and H₂ molecules.", "The relaxed crystal is itself among the listed phases, and the Materials Project or the COD lists a sample in its space group.", "No moments survive from a start with parallel spins.", "Occupations of the d shells' natural orbitals, out of 1 for each spin, with U = 3 eV on W: W, 0.41, 0.38, 0.36, 0.35, 0.33 in both spins.", "The band gap is indirect, from Γ to a point near k = (0.27, 0.35, 0.24). The least direct gap lies at a point near k = (0, 0, 0.17). Here k is in the reciprocal axes of the conventional cell."]}, "run_times": {"relaxation_and_ground_state": ["r²SCAN+U+rVV10 single point, 2 runs (30 atoms, 36 k-points): 14 s and 16 s (spin-polarised) on 4 vCPUs (AMD EPYC).", "r²SCAN+U+rVV10 relaxation, 2 runs (30 atoms): 11 s (196 k-points, 2 steps) and 17 s (36 k-points, 12 steps) on 16 vCPUs (AMD EPYC).", "r²SCAN+U+rVV10 single point with band energies, 3 runs (30 atoms, 196 k-points): from 15 s (bands at 52 k-points) to 16 s (bands at 61 k-points) on 16 vCPUs (AMD EPYC), summing to 46 s.", "r²SCAN+U+rVV10+SOC single point with band energies, 2 runs (30 atoms, 36 k-points): 15 s (bands at 12 k-points) and 22 s (with a search for the band edges over many further k-points) on 16 vCPUs (AMD EPYC).", "Together these used 32 vCPU-minutes."]}}